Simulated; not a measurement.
{"material": "amorphous Ta₇₄Ge₁₇Ti₉ oxide", "nominal_atomic_percent": {"Ge": 5.04, "O": 70.33, "Ta": 21.96, "Ti": 2.67}, "how_its_cells_were_made": "The learned potential PET-MAD-S 1.6 cooled 6 melts of about 100 atoms (starting temperature 4100 to 4400 K) at 89 to 97 K/ps, with its pressure corrected to DFT's, to 45% of their starting temperature, and then to 300 K in a few ps. VASP, in r²SCAN+rVV10 without spin, then relaxed each glass's atoms and volume at 0 K. Springs kept the hot anions from pairing. So fast a quench leaves more disorder than a real glass has, and the composition may really crystallise or unmix.", "cell": "Number 6 of 6. One cell's values scatter about the glass's.", "atoms_in_the_cell": {"Ge": 5, "O": 69, "Ta": 22, "Ti": 2}, "structure": {"method": "A learned potential's quench, last relaxed in r²SCAN+rVV10 by our DFT code.", "cubic_cell_side_angstrom": 11.136, "positions_angstrom": {"Ge": [[3.88, 1.41, 2.99], [0.24, 4.79, 7.46], [10.35, 1.85, 7.59], [4.15, 9.19, 4.73], [3.28, 4.48, 8.49]], "O": [[0.07, 8.61, 4.75], [2.47, 1.6, 6.85], [4.93, 6.63, 2.09], [9.75, 11.03, 0.61], [2.57, 11.05, 8.8], [9.74, 4.97, 2.26], [8.07, 3.83, 7.54], [1.63, 7.25, 9.6], [9.07, 1.51, 6.46], [5.33, 1.71, 2.07], [9.71, 2.31, 9.21], [9.29, 10.29, 3.59], [5.43, 10.23, 4.08], [5.99, 3.02, 6.08], [7.62, 8.94, 0.15], [0.69, 2.65, 0.33], [10.08, 5.39, 8.45], [7.02, 11.06, 6.1], [8.53, 7.47, 9.13], [1.14, 6.5, 3.19], [7.04, 3.81, 2.54], [7.38, 2.27, 0.03], [8.52, 4.05, 4.74], [5.43, 11.03, 9.68], [3.68, 5.3, 4.24], [0.14, 0.43, 7.79], [1.49, 9.23, 7.54], [6.43, 6.45, 7.61], [7.47, 0.08, 2.15], [2.58, 4.97, 1.54], [3.47, 1.87, 10.88], [1.13, 9.43, 2.45], [3.72, 8.67, 9.23], [4.84, 0.81, 7.39], [2.22, 10.05, 11.12], [1.52, 4.62, 8.58], [4.95, 7.94, 5.66], [0.68, 0.08, 5.19], [6.79, 6.16, 4.4], [7.44, 1.47, 4.15], [10.97, 9.27, 9.73], [4.23, 2.91, 8.59], [0.35, 6.01, 6.19], [7.57, 4.75, 9.82], [7.22, 8.87, 2.67], [4.04, 1.84, 4.63], [2.73, 2.53, 2.33], [3.24, 10.99, 2.67], [6.08, 9.01, 7.89], [3.02, 4.57, 10.4], [3.15, 10.19, 5.69], [4.8, 9.18, 1.26], [9.97, 8.57, 7.1], [3.32, 8.3, 3.46], [9.49, 6.7, 3.97], [9.94, 8.29, 1.75], [11.08, 3.22, 6.78], [0.29, 6.07, 0.52], [7.53, 6.44, 1.74], [8.31, 10.45, 8.62], [9.19, 2.29, 2.01], [6.97, 1.64, 8.48], [8.57, 6.5, 6.42], [4.06, 6.05, 8.56], [7.65, 8.81, 5.23], [3.41, 4.18, 6.7], [5.78, 7.23, 10.56], [0.32, 0.83, 2.67], [2.62, 7.53, 0.99]], "Ta": [[10.72, 6.59, 2.22], [10.23, 7.3, 5.68], [1.75, 11.01, 6.77], [3.17, 6.27, 2.91], [2.47, 3.21, 0.62], [6.59, 10.86, 7.93], [7.79, 2.71, 5.71], [0.05, 10.23, 3.74], [10.58, 1.45, 1.23], [7.18, 2.02, 1.91], [5.12, 7.56, 8.88], [7.28, 10.53, 4.2], [4.16, 2.5, 6.4], [7.92, 2.89, 9.38], [6.15, 7.8, 1.27], [1.74, 9.13, 9.39], [2.91, 9.43, 1.59], [4.04, 0.99, 9.23], [8.23, 5.78, 8.35], [8.61, 9.64, 1.48], [8.04, 5.29, 3.13], [6.74, 7.3, 5.82]], "Ti": [[9.46, 9.02, 8.76], [1.98, 6.21, 11.03]]}}, "density": {"method": "The volume that VASP's r²SCAN+rVV10 gave after the learned potential's quench.", "known_error": "It was 4% from the measured density (root mean square) in 45 oxide glasses and dense films.", "g_per_cm3": 6.67}, "thermal_conductivity": {"method": "Calculated by the harmonic theory of Allen and Feldman, in r²SCAN+rVV10 without spin, by our plane-wave PAW DFT code. That relaxed the cell's atoms again at its volume, to 0.003 eV/Å, and found its force constants by perturbation theory, at 500 eV and Γ. They were interpolated to 4×4×4 wavevectors, with the long-ranged forces of the Born charges. A mode's diffusivity sums its couplings to the others by the heat flux, and we gave that sum's delta function a Gaussian's standard deviation of 1.1 meV, which is four spacings of the lower half of the modes. The modes have Bose–Einstein statistics, and the structure is frozen at every temperature. Anharmonicity, the long free paths of sound waves, any electrons' heat and a film's interfaces are left out.", "known_error": "It usually reads low, and it failed its check on films. For about 55 bulk oxide glasses at room temperature, it gave a median 0.8 of the measured value, and 0.65 to 1.1 for eight in ten. About a quarter of those were measured as diffusivities, which we multiplied by our own heat capacities. For 19 oxide and nitride films the median was 0.8 too, but that range was 0.5 to 1.6, and it predicted the changes between one laboratory's films no better than assuming none. In–Zn and In–Ga–Zn oxides read 0.45 to 0.75, and no oxide of Hf or Zr could be checked. Other temperatures are nearly unchecked, and the cold values can be much lower still, as Si₃N₄'s was at 100 K.", "at_300_k_w_per_m_k": 0.642, "along_x_y_and_z_at_300_k_w_per_m_k": [0.687, 0.67, 0.569], "by_temperature_w_per_m_k": {"100 K": 0.343, "150 K": 0.457, "200 K": 0.537, "250 K": 0.596, "300 K": 0.642, "400 K": 0.703, "500 K": 0.74, "600 K": 0.764}}, "dielectric_response": {"method": "Perturbation theory in r²SCAN+rVV10 by our DFT code, on a shifted 2×2×2 mesh, with the ions' part from the harmonic modes at Γ. One soft mode can dominate that part in a cell.", "known_error": "These weren't themselves checked against measurements. In 356 oxide cells both constants were a median 2% above those of a method in VASP, whose static constant erred by about 25% against measured oxides. That one was 1.6 to 1.8 times too high for five of nine films with much La or Zr, and only 0.4 to 0.6 of the four highest measured constants, those of Nb₂O₅, SrTa₂O₆, LaLuO₃ and a bismuth borate.", "electronic_dielectric_constant": 4.0, "static_dielectric_constant": 16.7, "mean_born_charges_e": {"Ge": 4.1, "O": -2.37, "Ta": 6.05, "Ti": 4.82}}, "run_times": ["r²SCAN+rVV10 relaxation, perturbation theory with a field and Allen–Feldman sums in our DFT code (98 atoms): 931 s on 16 vCPUs (AMD EPYC)."]}